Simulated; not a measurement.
{"formula": "Bi2MgO4", "space_group": "C2/m", "property": "point defect", "of": {"defect": "Bi on Mg's site"}, "method": {"name": "r²SCAN supercell at one k-point, searched from several starting structures in PBEsol, relaxed in VASP, given its energies by single points in our DFT code, corrected for its size, and set against HSE06's band edges", "program": "VASP 6.6.1 for the supercells' structures, with our DFT code for their energies, our DFT code for the band edges and the permittivity, and pydefect 0.10.1 for the correction", "known_error": "This sort of defect wasn't checked systematically, but donors' levels deeper than 0.1 eV were 0.4 eV from measured ones on average, and anion vacancies' 0.6 eV; formation energies were 0.5 eV off for Schottky and Frenkel pairs, nearly all in halides, and a like calculation of neutral oxygen vacancies was 0.8 eV off. All those tests but the oxygen vacancies' had VASP's energies for the supercells, and not our DFT code's. The cells weren't relaxed again in our DFT code, which would usually change the energies only slightly. A capture's relaxation and emission peak are more sensitive to that."}, "notes": ["Charges from +3 to −3 were calculated, in a supercell of 56 atoms whose images lie 9.5 Å apart. There, at one mean-value k-point, away from Γ, VASP relaxed 29 defect structures with PBEsol, and then, with r²SCAN, the best at each charge that the defect held. A relaxation stops, often at its first step in the second functional, once it is predicted to gain under 4 meV more in the first or 8 meV in the second, and that gain is counted. One that runs out of steps may have up to 50 meV left. The size correction (after Kumagai and Oba) uses a static permittivity of 8 to 42 by axis.", "Only the nearest neighbours are listed, so longer bonds may be left out. In such a compound of Bi, HSE06's gap may be too wide as well as too narrow, and the levels' depths err with it. The edges' error also passes into the formation energies of charged states, and of those with a shallow or localised carrier."], "caution": "Some of these results are doubtful; see the notes after them.", "structure": {"cell": {"a": 10.306, "b": 3.365, "c": 6.701, "beta": 115.17}, "sites": [["Bi", "4i", 0.2051, 0, 0.2265], ["Mg", "2c", 0, 0, 0.5], ["O", "4i", 0.1679, 0, 0.8056], ["O", "4i", 0.3779, 0, 0.5502]], "relaxed_in": "r²SCAN", "starting_structure": "a calculated one from the Materials Project"}, "values": {"host_band_gap_eV": 3.23, "stable_charges": [3, 1, -3], "further_charges_may_be_stable": true, "transition_levels": [{"charges": "+3/+1", "above_valence_band_eV": 1.33, "below_conduction_band_eV": 1.89}, {"charges": "+1/-3", "above_valence_band_eV": 3.05, "below_conduction_band_eV": 0.18}], "formation_energy_with_fermi_level_at_valence_band_top_eV": {"+3": -3.91, "+2": -2.38, "+1": -1.24, "-1": 4.89, "-2": 8.09, "-3": 10.97}, "formation_energy_with_fermi_level_in_mid_gap_eV": 0.37, "growth_for_these_energies": {"favours_the_defect": "most", "chemical_potentials_from_elements_at_0_K_eV": {"Bi": 0.0, "Mg": -3.81}, "in_equilibrium_with": ["the phases into which the crystal would decompose, in its place", "elemental Bi", "solid Bi₂O₃ from the Materials Project", "solid MgO from the Materials Project"]}, "opposite_growth": {"chemical_potentials_from_elements_at_0_K_eV": {"Bi": -1.56, "Mg": -4.85}, "in_equilibrium_with": ["the phases into which the crystal would decompose, in its place", "O₂ gas at 1000 K and 1 bar", "solid Bi₂O₃ from the Materials Project", "solid MgO from the Materials Project"], "adds_to_formation_energy_eV": 0.52}, "capture_of_a_carrier": {"charge_before": 3, "captures": "electron", "zero_phonon_line_eV": 1.7, "relaxation_energy_eV": 1.07, "mean_phonon_energy_meV": 67, "huang_rhys_factor": 16.1, "classical_barrier_to_nonradiative_capture_eV": 0.09, "emission_peak_if_radiative_eV": null, "emission_width_at_300_K_eV": null}}, "ground_state": {"method": "r²SCAN", "program": "our DFT code", "energy_above_hull_meV_per_atom": 49, "magnetic_order": "none"}, "notes_on_the_results": {"notes": ["Aligned by the mean electrostatic potential, HSE06's valence-band top lies 0.50 eV below r²SCAN's, and its conduction-band bottom 0.21 eV above r²SCAN's, whose gap is 2.53 eV with the supercell's settings. These values leave out spin–orbit coupling, which narrows the ground state's gap by 0.08 eV. Unless it is said below, a deep level stays put while those edges move, so its depth changes by that edge's shift.", "The formation energies and levels are from single points in our DFT code with r²SCAN, at the same k-point, on the structures that VASP relaxed: the perfect cell's and the defect's at charges of +3, +2, +1, 0, −1, −2 and −3. The elements' energies are our DFT code's too, as the chemical potentials are. The structures, the spins, the orbitals that decide which states count and the relaxation that follows a capture are VASP's. So are r²SCAN's own gap and band edges above.", "The level (+3/+1) takes more than one electron at once (negative U), and there the charge +2 lies 0.20 eV higher. The level (+1/−3) is where those two charges cross, but the charge 0 may be stable between them, since its electron might trap itself in so polar a crystal, and no distortion that would trap it was calculated. Whatever that state's energy, the charges +1 and −1 cross 3.07 eV above the valence-band top and 0.16 eV below the conduction-band bottom, so the donor level is at least that deep. The charge of −3 may not be stable at all, since the state at a charge of 0 may lie lower.", "At a charge of +3, it has 6 O at 2.09 to 2.15 Å, where Mg had 6 O at 2.04 to 2.21 Å. At a charge of +1, it has 6 O at 2.29 to 2.38 Å, where Mg had 6 O at 2.04 to 2.21 Å. At a charge of −3, it has 6 O at 2.29 to 2.58 Å, where Mg had 6 O at 2.04 to 2.21 Å, and lies 0.3 Å off the site, and one O atom has moved 1.1 Å off its site.", "At a charge of −1 it or the atoms near it can rearrange, but the best such structure that was found misses being stable by 0.03 eV where it comes nearest: it has 6 O at 2.28 to 2.49 Å, where Mg had 6 O at 2.04 to 2.21 Å, and one O atom has moved 1.2 Å off its site.", "These energies put the crystal 49 meV per atom above its competing phases of other formulas, so it is taken as level with them, which narrows the chemical potentials' range or fixes them.", "At a charge of +3 the defect can capture an electron from the conduction-band bottom, which frees 1.70 eV. The atoms then move, by 3.1 amu^½ Å in mass-weighted distance, and give 1.07 eV to phonons, so the emission peaks at 0.62 eV. Of that relaxation, 0.22 eV is the correction for the cell's size, mostly for the ions' polarisation beyond it. The motion and its forces are only those within the cell. By the forces that set off that motion, the phonons' mean energy is 67 meV, and so the Huang–Rhys factor is 16. That makes the band 0.63 eV wide at half its height in the cold, and 0.68 eV at 300 K. The two states' parabolas cross 0.09 eV up, which is the classical barrier to capture without light. Any error in HSE06's gap passes into these energies. This capture is at the level (+3/+2), 1.53 eV above the valence-band top and 1.70 eV below the conduction-band bottom. That isn't among the levels above, since the state at a charge of +2 misses being stable by 0.20 eV where it comes nearest. In that state, with one unpaired electron and 91% of the atoms' spin on six O and one Bi, it has 6 O at 2.21 to 2.28 Å, where Mg had 6 O at 2.04 to 2.21 Å. Stiff modes rule the phonons' mean energy, so the Huang–Rhys factor is a lower bound. By these energies so much of what the capture frees goes to phonons that it would hardly give light, so its peak and width are only for information. In our tests in GaN, this method's emission peaks were 0.15 to 0.9 eV too low.", "These further numbers aren't settled. By r²SCAN's own states, at +3, +2, +1, 0, −1, −2 and −3, (+1/−3) lies 0.18 eV below the conduction-band bottom, and (+1/0) lies 0.35 eV inside the conduction band. A carrier in a wide orbital is counted from its band edge there, and moves with it from r²SCAN to HSE06. The energy of so spread an electron depends on the cell. At its one k-point, the perfect crystal's lowest empty level lies 0.59 eV above the conduction-band bottom.", "O₂ is taken as no richer than at 1000 K and 1 bar, and all else is at 0 K. With the Fermi level less than 1.30 eV above the valence-band top its energy is below zero, so it would form until it had pushed the Fermi level back.", "The remaining notes are on the crystal's structure and ground state.", "The crystal's relaxation began in space group C2/m with 14 atoms in the primitive cell, and ended within 0.03 Å of a smaller cell in that group.", "Another structure of this formula, one built by analogy with a form of MgSb₂O₄, in space group P4_2/mbc, lies 39 meV per atom below the crystal.", "Without spin–orbit coupling, a wide gap in r²SCAN of an oxide of Bi is typically within about 10% of the measured edge of absorption."]}, "run_times": {"this_property": ["Our DFT code, r²SCAN single point, 2 runs (7 atoms): 7 s (108 k-points) and 19 s (450 k-points) on 4 vCPUs.", "Our DFT code, HSE06 single point with band energies (7 atoms, 108 k-points, bands at 3 k-points): 45 s on 16 vCPUs (Intel Xeon).", "Our DFT code, r²SCAN single point with band energies (7 atoms, 225 k-points, bands at 4 k-points): 9 s on 4 vCPUs (Intel Xeon Platinum 8488C).", "Our DFT code, r²SCAN DFPT Γ-point phonons, permittivity and Born charges with their ground state (7 atoms, 108 k-points, further k-points of its own for the field's response): 13 s on 16 vCPUs (AMD EPYC).", "pydefect, finite-size charge corrections, 34 runs: 2 to 3 s each on 4 vCPUs (AMD EPYC), summing to 78 s.", "Our DFT code, r²SCAN single point, 8 runs (56 atoms, 1 k-point): from 15 s (charged cell) to 29 s (spin-polarised, charged cell) on 4 vCPUs (Intel Xeon), summing to 2.8 min.", "Its runs, timed or not, include those on the perfect crystal, and any on an element, but not those behind its hull of competing phases."]}}